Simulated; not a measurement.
{"material": "amorphous Sb₂₉Ge₂₂Te₄₉", "family": "selector and phase-change alloys", "design": {"base": "Te", "second": "Sb", "second_percent": 29, "third": "Ge", "third_percent": 22, "fourth": null, "fourth_percent": 0}, "nominal_atomic_percent": {"Ge": 22.0, "Sb": 29.0, "Te": 49.0}, "method": "One cell of this glass, which learned potentials quenched from the melt and DFT then relaxed. One cell's values scatter about the glass's. The melts were cooled under a load, which was chosen to bring six trial glasses near their measured densities. So fast a quench leaves more disorder than a real glass has, and the composition may really crystallise or unmix. The cells were relaxed in r²SCAN+rVV10 at one k-point, without spin, first by VASP and then more tightly by our DFT code, which moved this cell's atoms by up to 0.13 Å. The density, the neighbours, the spectrum and HSE06's levels are our DFT code's, of the cells as it left them. The moduli, the formation energy and any dielectric constant are VASP's, of the cells as VASP had left them. A cell counts as relaxed if no force is over 0.15 eV/Å. A learned potential proposes how the ions follow a strain or a field, and directions in which it slides are pinned. That can leave one cell's modulus a fifth too high. The moduli are Voigt's averages, an upper bound. Neighbours are counted within 0.4 Å of the sum of their covalent radii but not across four-membered rings, and their means are over the atoms. The mean bond length averages each kind of bond's median. The formation energy is from the elements' crystals and molecules, whose runs had their own cutoff and k-meshes, with no correction. The electrons' responses are plain r²SCAN's. The spectrum is our DFT code's, of independent electrons on a 2×2×2 mesh, with the empty bands raised by HSE06's shift. Tauc's line is fitted where α is 100,000 to 400,000 per cm. The index is at 1550 nm, from that spectrum alone. The index leaves out the defects' absorption, below the Tauc gap or under 0.25 eV in r²SCAN. A nearly gapless cell's index can be a fifth from the others'. In plain r²SCAN this cell's gap is 0.29 eV at Γ, but 0.13 eV on the spectrum's mesh, so a gap at Γ overstates its band gap.", "check_against_measurements": {"summary": "Against measurements on chalcogenide films and glasses, this method's mean error, and its root-mean-square error in a change, were: density 3% low and 4% (32 cases, and 1 with no value); Young's modulus 14% low and 20% (32 cases); index 7% high and 11% (18 cases); dielectric constant κ 4% high and 24% (8 cases, and 2 with no value); Tauc gap 22% low and 29% (27 cases). Over amorphous materials of all sorts, they were 1% high and 2% for 50 bond lengths, and 1% high and 13% for 53 coordination numbers. Between like materials the Tauc gap did no better than predicting no change. There were too few cases to judge dielectric constant κ. No formation energy or thermal conductivity was compared. The check didn't have our DFT code's relaxation, spectra and levels, so the errors with those are untested.", "properties": {"density": {"bar": "met", "least_change_taken_as_resolved": "10%"}, "Young's modulus": {"bar": "missed, with an error in a change of 20%, against a bar of 13% and 44% for predicting no change", "least_change_taken_as_resolved": "22%"}, "refractive index": {"bar": "missed, with an error in a change of 11%, against a bar of 3.5% and 22% for predicting no change", "least_change_taken_as_resolved": "13%"}, "mean bond length": {"bar": "missed, with an error in a change of 2.7% among films, against a bar of 2% and 22% for predicting no change", "least_change_taken_as_resolved": "4%"}, "mean coordination number": {"bar": "missed, with an error in a change of 13% (15% among films), against a bar of 10% and 69% for predicting no change", "least_change_taken_as_resolved": "17%"}}, "failed": {"Tauc gap, between like materials": "an error in a change of 29%, against a bar of 9% and 24% for predicting no change"}}, "atoms_in_the_cell": {"Ge": 22, "Sb": 28, "Te": 48}, "density_g_per_cm3": 5.921, "youngs_modulus_gpa": null, "mean_coordination": 2.857, "mean_bond_length_angstrom": 2.827, "formation_energy_ev_per_atom": 0.03, "refractive_index": 5.785, "bulk_modulus_gpa": null, "shear_modulus_gpa": null, "hse06_gap_between_levels_at_gamma_ev": 0.449, "failures": ["It gave no response to a field. As VASP had left it, its gap in r²SCAN is under 0.25 eV, which is too narrow for a finite field."], "structure_from_the_learned_potential": {"cubic_cell_side_angstrom": 14.548, "positions_angstrom": {"Ge": [[11.425, 5.862, 6.536], [9.663, 3.033, 4.501], [0.761, 11.414, 0.24], [12.962, 1.02, 4.287], [2.768, 8.361, 0.954], [0.212, 4.455, 4.639], [2.553, 14.463, 8.933], [14.341, 1.407, 12.207], [10.685, 3.016, 1.136], [7.589, 8.321, 10.925], [8.463, 6.193, 2.712], [12.066, 12.079, 2.188], [12.833, 4.506, 1.361], [3.898, 2.242, 12.066], [13.105, 14.476, 14.092], [14.087, 14.089, 9.029], [3.203, 1.64, 4.986], [11.654, 10.945, 13.014], [7.427, 4.452, 7.616], [4.938, 6.024, 11.001], [11.716, 4.07, 11.721], [6.781, 11.882, 10.749]], "Sb": [[4.41, 9.228, 8.559], [4.598, 12.138, 0.133], [8.233, 3.689, 2.052], [6.318, 13.403, 4.851], [3.631, 9.243, 5.698], [14.374, 7.529, 12.895], [2.644, 11.899, 6.433], [11.336, 7.529, 9.909], [0.746, 6.72, 1.708], [8.403, 11.677, 1.634], [4.575, 0.324, 1.233], [0.953, 5.448, 11.174], [5.975, 7.038, 3.117], [0.418, 3.44, 7.186], [2.796, 13.063, 12.582], [8.458, 10.084, 7.618], [14.296, 9.781, 7.758], [5.6, 2.87, 4.129], [9.928, 0.183, 7.416], [10.905, 13.759, 10.872], [8.047, 6.327, 12.744], [10.366, 7.795, 1.705], [8.182, 3.693, 11.404], [14.437, 8.793, 3.64], [7.359, 9.031, 4.793], [3.346, 3.757, 7.893], [6.018, 4.2, 0.079], [1.204, 7.744, 6.061]], "Te": [[3.316, 13.819, 3.78], [10.305, 2.161, 13.242], [4.446, 1.061, 7.297], [6.338, 1.612, 13.586], [7.143, 0.239, 2.521], [5.69, 3.626, 9.879], [12.378, 1.488, 9.967], [9.795, 4.374, 9.2], [14.31, 13.594, 1.826], [12.702, 6.128, 4.137], [2.381, 5.774, 3.82], [8.331, 0.012, 9.773], [10.883, 6.426, 13.034], [11.88, 2.804, 6.088], [13.976, 3.851, 13.353], [2.102, 9.2, 13.083], [11.871, 12.488, 8.501], [13.363, 9.273, 10.902], [14.485, 11.701, 5.623], [2.901, 6.592, 9.227], [8.744, 9.371, 14.534], [1.649, 2.254, 10.155], [9.968, 9.673, 3.808], [7.868, 1.978, 6.208], [0.459, 0.664, 6.596], [10.615, 0.933, 2.813], [5.39, 8.243, 0.635], [10.721, 13.123, 0.035], [5.963, 11.035, 3.254], [13.033, 9.934, 0.649], [2.117, 10.971, 9.189], [7.165, 12.638, 13.693], [3.946, 3.513, 1.886], [9.162, 12.675, 5.6], [7.142, 7.548, 8.423], [2.122, 10.407, 2.521], [3.395, 4.97, 12.995], [5.41, 9.553, 11.661], [13.788, 12.575, 12.298], [8.883, 5.998, 5.349], [4.704, 14.113, 10.8], [9.321, 10.344, 10.465], [11.439, 8.608, 7.172], [14.457, 2.717, 2.662], [2.117, 0.945, 13.915], [13.263, 5.533, 9.227], [4.934, 5.082, 5.903], [6.013, 11.619, 7.974]]}}, "structure_relaxed_by_dft": {"cubic_cell_side_angstrom": 14.616, "positions_angstrom": {"Ge": [[11.53, 5.861, 6.639], [9.687, 3.192, 4.374], [0.734, 11.471, 0.194], [13.143, 1.085, 4.179], [2.781, 8.457, 1.026], [0.114, 4.465, 4.699], [2.524, 14.522, 8.902], [14.44, 1.313, 12.289], [10.769, 3.11, 1.042], [7.568, 8.37, 10.951], [8.54, 6.222, 2.763], [12.165, 12.096, 2.233], [12.925, 4.577, 1.249], [3.824, 2.189, 12.196], [13.134, 14.489, 14.175], [14.182, 14.135, 9.24], [3.053, 1.646, 5.028], [11.624, 10.967, 13.12], [7.514, 4.246, 7.558], [4.948, 6.01, 11.051], [11.703, 4.058, 11.834], [6.684, 11.94, 10.633]], "Sb": [[4.362, 9.337, 8.488], [4.597, 12.405, 0.366], [8.307, 3.729, 1.989], [6.56, 13.533, 4.912], [3.547, 9.404, 5.636], [14.424, 7.486, 12.976], [2.684, 12.108, 6.38], [11.392, 7.573, 9.937], [0.83, 6.765, 1.764], [8.438, 11.727, 1.576], [4.763, 0.506, 1.379], [0.933, 5.454, 11.155], [6.058, 7.178, 3.202], [0.064, 3.311, 7.242], [2.807, 13.118, 12.809], [8.539, 9.995, 7.71], [14.447, 9.989, 7.868], [5.382, 2.909, 4.009], [10.083, 0.197, 7.343], [10.858, 13.863, 10.92], [8.099, 6.309, 12.787], [10.508, 7.8, 1.777], [8.139, 3.69, 11.435], [14.474, 8.848, 3.672], [7.507, 9.154, 4.793], [3.386, 3.755, 7.889], [6.161, 4.277, 14.552], [1.158, 7.947, 6.188]], "Te": [[3.382, 13.824, 3.915], [10.233, 2.167, 13.225], [4.461, 1.105, 7.273], [6.305, 1.577, 13.733], [7.383, 0.094, 2.48], [5.595, 3.571, 9.809], [12.463, 1.483, 10.067], [9.782, 4.167, 9.267], [14.407, 13.631, 1.843], [12.729, 6.197, 4.212], [2.299, 5.828, 4.018], [8.394, 14.55, 9.606], [10.91, 6.333, 13.272], [12.007, 2.864, 6.088], [13.978, 3.794, 13.379], [2.095, 9.151, 13.173], [11.953, 12.593, 8.623], [13.464, 9.229, 10.924], [14.575, 11.846, 5.651], [2.9, 6.604, 9.32], [8.866, 9.301, 0.047], [1.594, 2.234, 10.153], [10.153, 9.686, 3.88], [7.967, 1.934, 6.034], [0.453, 0.543, 6.741], [10.858, 1.023, 2.726], [5.405, 8.333, 0.696], [10.717, 13.151, 0.107], [6.001, 11.131, 3.422], [13.082, 9.982, 0.651], [2.113, 11.005, 9.333], [7.101, 12.447, 13.757], [4.091, 4.328, 1.93], [9.355, 12.739, 5.542], [7.176, 7.542, 8.45], [2.051, 10.519, 2.516], [3.391, 4.898, 13.015], [5.353, 9.653, 11.578], [13.75, 12.569, 12.388], [8.998, 5.911, 5.435], [4.676, 14.062, 10.881], [9.347, 10.348, 10.504], [11.419, 8.587, 7.282], [14.569, 2.833, 2.598], [2.156, 0.975, 14.097], [13.39, 5.617, 9.085], [5.114, 5.014, 5.919], [6.025, 11.665, 7.906]]}}, "structure_as_vasp_had_left_it": {"cubic_cell_side_angstrom": 14.611, "positions_angstrom": {"Ge": [[11.563, 5.835, 6.624], [9.734, 3.191, 4.409], [0.728, 11.452, 0.172], [13.159, 1.086, 4.199], [2.786, 8.437, 0.983], [0.132, 4.437, 4.726], [2.555, 14.506, 8.934], [14.439, 1.325, 12.308], [10.775, 3.138, 1.078], [7.578, 8.387, 10.933], [8.499, 6.206, 2.771], [12.162, 12.067, 2.256], [12.969, 4.592, 1.328], [3.863, 2.213, 12.23], [13.132, 14.49, 14.199], [14.187, 14.106, 9.269], [3.026, 1.643, 5.014], [11.581, 10.963, 13.12], [7.527, 4.275, 7.548], [4.976, 6.005, 11.047], [11.741, 4.086, 11.817], [6.697, 11.941, 10.649]], "Sb": [[4.342, 9.313, 8.502], [4.602, 12.416, 0.369], [8.292, 3.701, 2.015], [6.504, 13.521, 4.919], [3.516, 9.363, 5.637], [14.412, 7.494, 12.954], [2.604, 12.046, 6.408], [11.407, 7.578, 9.885], [0.816, 6.729, 1.68], [8.427, 11.71, 1.59], [4.765, 0.522, 1.404], [0.945, 5.435, 11.169], [5.996, 7.144, 3.179], [0.155, 3.26, 7.315], [2.794, 13.128, 12.812], [8.471, 10.047, 7.66], [14.36, 9.918, 7.835], [5.381, 2.931, 4.03], [10.076, 0.205, 7.362], [10.856, 13.877, 10.948], [8.117, 6.317, 12.769], [10.475, 7.778, 1.768], [8.16, 3.687, 11.424], [14.458, 8.811, 3.621], [7.473, 9.121, 4.792], [3.377, 3.758, 7.906], [6.212, 4.322, 14.551], [1.125, 7.884, 6.161]], "Te": [[3.398, 13.83, 3.885], [10.263, 2.211, 13.234], [4.451, 1.105, 7.26], [6.322, 1.618, 13.711], [7.395, 0.083, 2.498], [5.612, 3.543, 9.83], [12.477, 1.488, 10.069], [9.789, 4.177, 9.233], [14.407, 13.609, 1.866], [12.714, 6.149, 4.159], [2.294, 5.845, 3.971], [8.387, 14.569, 9.632], [10.932, 6.367, 13.246], [12.023, 2.864, 6.114], [13.999, 3.815, 13.384], [2.086, 9.175, 13.134], [11.941, 12.589, 8.647], [13.485, 9.243, 10.868], [14.498, 11.783, 5.608], [2.925, 6.601, 9.308], [8.867, 9.304, 0.014], [1.596, 2.224, 10.165], [10.116, 9.698, 3.856], [7.972, 1.943, 6.036], [0.464, 0.501, 6.74], [10.872, 1.016, 2.736], [5.413, 8.33, 0.658], [10.707, 13.138, 0.127], [5.969, 11.111, 3.427], [13.065, 9.961, 0.644], [2.068, 11.022, 9.286], [7.106, 12.471, 13.745], [4.114, 4.351, 1.923], [9.331, 12.721, 5.576], [7.117, 7.563, 8.436], [2.053, 10.484, 2.503], [3.389, 4.937, 13.02], [5.351, 9.649, 11.583], [13.732, 12.567, 12.398], [9.0, 5.912, 5.439], [4.685, 14.093, 10.903], [9.341, 10.379, 10.476], [11.424, 8.598, 7.23], [14.61, 2.805, 2.606], [2.16, 0.986, 14.119], [13.414, 5.624, 9.031], [5.065, 5.045, 5.922], [5.992, 11.687, 7.907]]}}, "notes_on_the_results": {"why_null": "Values of youngs_modulus_gpa, bulk_modulus_gpa and shear_modulus_gpa that aren't known to be sound are left out."}, "run_times": ["melt and quench on a learned NEP in LAMMPS, and an anneal on PET-MAD-S 1.6, 6 runs (98 to 102 atoms): 733 to 1,101 s each on 4 vCPUs (Intel Xeon).", "r²SCAN+rVV10 relaxation in our DFT code, 6 runs (98 to 102 atoms): 64 to 109 s each on 8 vCPUs (AMD EPYC).", "r²SCAN optical spectrum and HSE06 levels in our DFT code, 6 runs (98 to 102 atoms): 116 to 382 s each on 16 vCPUs (AMD EPYC, Intel Xeon)."]}